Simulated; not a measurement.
{"formula": "Mg4MnSe5", "space_group": "C2/m", "property": "Bader charges", "method": {"name": "r²SCAN, with Bader's analysis of the density", "program": "our DFT code", "known_error": "In our tests on over 100 crystals, our DFT code's and VASP's mean charges of an element differed by 0.01 e in the median, and by about 0.3 e at most, in perchlorates, where our DFT code's match a calculation with all the electrons."}, "notes": ["Sites are numbered by element in the order of the structure's list, and are given only where an element's atoms differ by 0.05 e or more.", "A Bader charge is not an oxidation state: in a salt it's usually smaller, and in an alloy it also counts how the atoms share the space.", "Our own script averages the atoms' charges, and gives any maximum of the density on a bond between two like atoms of a non-metal or metalloid to those atoms.", "The remaining notes are on the crystal's structure and ground state.", "A non-collinear magnetic order, of which none was calculated, may be lower.", "r²SCAN can choose the wrong magnetic order, or give one to a crystal that really has none."], "caution": "The crystal's structure or ground state is in some doubt; see the notes after the results.", "values": {"mean_charges_e": {"Mg": 1.69, "Mn": 1.22, "Se": -1.59}, "charges_of_unlike_sites_e": {"Se1": -1.69, "Se2": -1.61, "Se3": -1.53}, "mean_basin_volumes_Å3": {"Mg": 6.1, "Mn": 12.5, "Se": 33.5}}, "structure": {"cell": {"a": 12.82, "b": 3.867, "c": 9.47, "beta": 119.5}, "sites": [["Mg", "4i", 0.2003, 0, 0.8001], ["Mg", "4i", 0.4003, 0, 0.6006], ["Mn", "2a", 0, 0, 0], ["Se", "2c", 0, 0, 0.5], ["Se", "4i", 0.1996, 0, 0.2994], ["Se", "4i", 0.4004, 0, 0.0995]], "relaxed_in": "r²SCAN", "starting_structure": "a calculated one from the Alexandria database"}, "ground_state": {"method": "r²SCAN", "program": "our DFT code", "energy_above_hull_meV_per_atom": 22, "magnetic_order": "antiferromagnetic"}, "notes_on_the_results": {"notes": ["The remaining notes are on the crystal's structure and ground state.", "Another structure of this formula, one built by analogy with a form of Zn₄MnSe₅, in space group Cm, lies 14 meV per atom below the crystal.", "Without a U, the gap in r²SCAN of a compound with moments on an open d shell can be several times too narrow."]}, "run_times": {"this_property": ["Our DFT code, r²SCAN single point with Bader charges (20 atoms, 120 k-points, spin-polarised): 55 s on 16 vCPUs (AMD EPYC)."]}}